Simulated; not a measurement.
{"formula": "Sr2Ti6O13", "space_group": "C2/m", "property": "altermagnetism and spin splitting", "method": {"name": "r²SCAN+U (U = 1.4 eV on Ti)", "program": "dft", "known_error": "Its classing of a given order agreed with a second analysis for all 137 antiferromagnets in our tests, so it is as sure as the calculated order and structure."}, "notes": ["The remaining notes are on the crystal's structure and ground state.", "r²SCAN+U can choose the wrong magnetic order, or give one to a crystal that really has none.", "A U can give moments to a compound with one d electron that really has none, as it does the metal SrVO₃, and VO₂, whose ions really pair."], "structure": {"cell": {"a": 14.824, "b": 3.894, "c": 9.111, "beta": 98.34}, "sites": [["Sr", "4i", 0.4514, 0, 0.2213], ["Ti", "4i", 0.1209, 0, 0.0982], ["Ti", "4i", 0.1644, 0, 0.4435], ["Ti", "4i", 0.2446, 0, 0.7745], ["O", "2a", 0, 0, 0], ["O", "4i", 0.0647, 0, 0.2996], ["O", "4i", 0.1249, 0, 0.6205], ["O", "4i", 0.1656, 0, 0.9153], ["O", "4i", 0.2362, 0, 0.2494], ["O", "4i", 0.3006, 0, 0.5692], ["O", "4i", 0.376, 0, 0.8862]], "relaxed_in": "r²SCAN+U (U = 1.4 eV on Ti)", "starting_structure": "a measured one from the Crystallography Open Database"}, "values": {"is_altermagnet": false, "largest_spin_moment_within_a_sphere_μB": 0.47}, "ground_state": {"method": "r²SCAN+U", "program": "dft", "energy_above_hull_meV_per_atom": 14, "magnetic_order": "antiferromagnetic"}, "notes_on_the_results": {"notes": ["In the calculated order, spins are opposed in all of the Ti3–Ti3 pairs at 3.89 Å and in half at 4.53 Å. An element's sites are numbered as they come in the structure. The real crystal's pattern can be another.", "It isn't an altermagnet, since a translation takes one spin's atoms to the other's, which makes the two spins' bands the same at every k-point. None of the orders that were searched is one."]}}